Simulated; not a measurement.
{"formula": "Sc3Rh2Ir", "space_group": "P-3m1", "property": "plasma frequency and Fermi velocity", "method": {"name": "r²SCAN", "program": "The DFT code and BoltzTraP2 26.3.1", "known_error": "In our tests on 28 metals, its plasma frequencies missed the measured ones by 13% in the median and were mostly too high, most of all in the magnets Fe and FeSn, at 1.7 and 2.6 times the measured."}, "notes": ["BoltzTraP2 interpolated the bands from 2234 irreducible k-points. The sums over the Fermi surface are at 300 K, without spin–orbit coupling. The plasma frequency is Drude's, unscreened. All electrons are taken to have one mean free path λ, which isn't calculated. Correlations that make electrons heavier are left out."], "values": {"plasma_frequency_eV": 3.95, "rms_fermi_velocity_1e5_m_per_s": 5.8, "resistivity_times_mean_free_path_1e-16_ohm_m2": 19.6, "lowest_plasma_frequency_eV": 3.93, "highest_plasma_frequency_eV": 3.96, "resistivity_times_mean_free_path_along_best_axis_1e-16_ohm_m2": 19.5, "resistivity_times_mean_free_path_along_worst_axis_1e-16_ohm_m2": 19.8}, "structure": {"cell": {"a": 4.543, "c": 11.112}, "sites": [["Sc", "2c", 0, 0, 0.2496], ["Sc", "2d", "1/3", "2/3", 0.0834], ["Sc", "2d", "1/3", "2/3", 0.5837], ["Rh", "1a", 0, 0, 0], ["Rh", "1b", 0, 0, 0.5], ["Rh", "2d", "1/3", "2/3", 0.3342], ["Ir", "2d", "1/3", "2/3", 0.8331]], "relaxed_in": "r²SCAN", "starting_structure": "a calculated one from the Alexandria database"}, "ground_state": {"method": "r²SCAN", "program": "dft", "energy_above_hull_meV_per_atom": 1, "magnetic_order": "none"}, "notes_on_the_results": {"notes": ["The plasma frequency is 3.96 eV in the ab plane and 3.93 along c, with a root mean square of 3.95. On their own k-mesh, these sums have 0.29 states per eV and atom at the Fermi level.", "The resistivity times λ is 19.5 × 10⁻¹⁶ Ω m² in the ab plane and 19.8 along c, with a harmonic mean of 19.6."]}, "run_times": {"this_property": ["r²SCAN single point with band energies (12 atoms, 243 k-points, bands at 54 k-points): 14 s on 4 vCPUs (AMD EPYC).", "r²SCAN single point with band energies, 10 runs (12 atoms, 243 k-points): from 11 s (bands at 119 k-points) to 31 s (bands at 846 k-points) on 16 vCPUs (AMD EPYC), summing to 3.9 min.", "BoltzTraP2, band interpolation and Boltzmann transport, 5 runs (12 atoms): from 5 s (7 bands, 54 irreducible k-points) to 38 s (7 bands, 2,234 irreducible k-points) on 4 vCPUs (AMD EPYC), summing to 65 s.", "Together these used 68 vCPU-minutes."]}}